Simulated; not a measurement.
{"formula": "BaTiO3", "space_group": "P4mm", "property": "barrier to an ion's migration", "of": {"ion": "Ba", "charge": 2, "mechanism": "interstitial", "path": "the easiest that leads in all three directions"}, "method": {"name": "r²SCAN in a supercell, on paths from nudged elastic bands in the learned potential PET-MAD", "program": "The DFT code, with UPET 0.3.1 and ASE 3.30 for the paths", "known_error": "For insulators' own interstitials we have compared only four barriers with measurements, and plain r²SCAN was 0.2 to 0.4 eV too low for F in three fluorites, and 0.06 for Ag in AgBr; the highest of those barriers is about 1.0 eV."}, "notes": ["The barrier is the least energy, above the lowest form of one isolated interstitial, at which the hops that were found join into one network in three directions. The energy to make the interstitial, its binding to other defects, and zero-point motion are left out.", "The supercell has 80 atoms and repeats every 11.2 Å, with the crystal's lattice held. The interstitial is made by adding Ba²⁺, against a uniform background charge, so no polaron goes with it.", "The potential's own values, the hops' lengths and the size corrections come from structures that the learned potential PET-MAD relaxed and DFT didn't. The potential was trained on r²SCAN, and has no notion of charge.", "Each energy has its own size correction, for the strain between the defect and its periodic copies, which the potential finds in a cell of 320 atoms.", "Fixed settings of the search for hops, unless a run says otherwise: BFGS relaxes the defect's forms to 0.015 eV/Å or for 150 steps, whichever comes first. A band starts with 5 to 9 images between its ends, and has springs of 1 eV/Å² and the improved tangent. FIRE moves it to 0.3 eV/Å or for 25 steps, and then, with its top image climbing and looser limits for the others, to 0.04 eV/Å or for 80 steps. A band that passes a resting place is split there. A top image that hasn't settled is then moved on its own, by BFGS. A hop is given up if its ends relax to other places, if over 0.12 eV/Å is left on its top image, or if an atom jumps over 2.2 Å between images. In a larger cell BFGS relaxes each form and saddle to 0.01 eV/Å or for 110 steps, with a saddle kept from moving along its band. Any band still running 120 minutes into the search is stopped, and so is any relaxation at 180 minutes.", "Fixed settings of DFT's correction of a hop: it takes up to 10 quasi-Newton steps, which start from the potential's force constants and move no atom over 0.2 Å. They end once the next is predicted to change the energy by under 0.02 eV, or 0.06 after the last that is allowed, and that change is added. A saddle whose first forces reach 0.15 eV/Å (rms) is also tested by a step off it.", "The remaining notes are on the crystal's structure and ground state.", "The gap in r²SCAN is typically 20 to 30% too narrow, by our tests."], "caution": "Some of these results are doubtful; see the notes after them.", "values": {"barrier_in_all_three_directions_eV": 1.23, "hops_calculated_in_DFT": [{"between": "form A and form C", "only_turns_in_place": true, "atoms_move_by_Å": [1.86, 1.79], "saddle_above_the_lowest_form_eV": 1.23}, {"between": "form A and form C", "atoms_move_by_Å": [2.86, 1.42, 1.26], "saddle_above_the_lowest_form_eV": 1.29}, {"between": "form A and form B", "atoms_move_by_Å": [2.07, 1.42], "saddle_above_the_lowest_form_eV": 1.29}], "neighbours_of_the_ion_that_moves_farthest": {"at_the_limiting_saddle": "3 O at 2.19 to 2.41 Å, 1 more O at 2.69 Å and 2 Ti at 2.81 to 3.03 Å", "nearest_other_atom_there": "Ba at 2.65 Å", "nearest_O_there_had_they_not_moved": "1.73 to 2.24 Å"}, "size_correction_in_the_barrier_eV": -0.22, "by_the_learned_potential_alone": {"barrier_in_all_three_directions_eV": 1.26, "energies_along_the_limiting_hop_without_size_correction_eV": [0.0, 0.25, 0.7, 1.21, 1.48, 0.86, 0.59], "limiting_hop_bows_by_Å": 0.4}}, "structure": {"cell": {"a": 3.972, "c": 4.113}, "sites": [["Ba", "1a", 0, 0, 0], ["Ti", "1b", 0.5, 0.5, 0.4819], ["O", "1b", 0.5, 0.5, 0.0391], ["O", "2c", 0.5, 0, 0.5221]], "relaxed_in": "r²SCAN", "starting_structure": "a measured one from the Crystallography Open Database"}, "ground_state": {"method": "r²SCAN", "program": "dft", "energy_above_hull_meV_per_atom": 0, "magnetic_order": "none"}, "notes_on_the_results": {"notes": ["In PET-MAD the perfect supercell is slightly unstable: relaxed from small random shifts, its atoms end up to 0.08 Å from their sites, and its energy falls by 1.3 meV per atom, or 0.11 eV in all. The hops are those of the distorted supercell, with one of each kind standing for the rest.", "As the potential relaxes it, without DFT, the interstitial can rest in several forms. Form A is a pair of Ba atoms 2.65 Å apart, in place of one on a site of Ba. Form B, which is 0.43 eV higher, is at (0.00, 0.50, 0.87), with 3 O at 2.23 to 2.34 Å, 1 more O at 2.65 Å and 3 Ti at 2.82 to 3.29 Å. Form C, which is 0.43 eV higher, is a pair of Ba atoms 2.64 Å apart, in place of one on a site of Ba.", "The path also needs 2 other kinds of hop, with lower saddles, which this calculation left to the potential.", "On the potential's interstitial and saddle, r²SCAN found forces of 0.15 eV/Å (rms). Relaxing them in r²SCAN moved atoms by up to 0.09 Å. That took 3 steps for the interstitial and 1 step for the saddle.", "The easiest path, which crosses the crystal along c, takes 0.44 eV, by a calculation that rests partly on structures which only the potential relaxed.", "In the supercell the potential has 0.58 eV for the saddle that limits its own easiest path, and on the same structures, with no atom moved, a second potential, PET-OMat, has 0.41 eV.", "The search follows a limited number of forms and hops, and can miss a lower path. Of 16 candidate hops, 11 were followed to a saddle, and 3 of those proved to be several hops in a row."]}, "run_times": {"this_property": ["The learned potential PET-MAD, relaxations and nudged elastic bands for an interstitial's hops (81 atoms, at least 11 paths, minima and saddles relaxed again with 321 atoms): 19 min on 16 vCPUs (AMD EPYC).", "The learned potential PET-MAD, finite-difference Hessian to precondition DFT's steps, 4 runs (81 atoms): 81 s to 2.1 min each on 4 vCPUs (AMD EPYC), summing to 6.4 min.", "r²SCAN single point, 17 runs (81 atoms, 1 k-point, charged cell): 25 to 59 s each on 4 vCPUs, summing to 11 min.", "Together these used 6.2 vCPU-hours."]}}